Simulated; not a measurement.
{"formula": "Ba2YNbO6", "space_group": "C2/m", "property": "band gap", "method": {"name": "HSE06, without phonons or spin–orbit coupling, but for the values that name the coupling", "program": "dft"}, "notes": ["Coordinates of k are in the reciprocal axes of the conventional cell."], "structure": {"cell": {"a": 10.343, "b": 5.973, "c": 5.992, "beta": 125.34}, "sites": [["Ba", "4i", 0.2497, 0, 0.7487], ["Y", "2a", 0, 0, 0], ["Nb", "2d", 0, 0.5, 0.5], ["O", "4i", 0.2646, 0, 0.2274], ["O", "8j", 0.0191, 0.2639, 0.2841]], "relaxed_in": "r²SCAN", "starting_structure": "a calculated one from the Alexandria database"}, "values": {"band_gap_eV": 4.6, "gap_type": "indirect, but nearly direct", "valence_top_at": "zone-boundary point k = (0.5, 0.5, −0.5)", "conduction_bottom_at": "Γ", "least_direct_gap_eV": 4.61, "least_direct_gap_at": "Γ", "band_gap_with_spin_orbit_eV": 4.6}, "measured": ["Measured on Ba2YNbO6 (Fm-3m): band gap 3.8 eV (powder, diffuse reflectance)."], "ground_state": {"method": "r²SCAN", "program": "dft", "energy_above_hull_meV_per_atom": 0, "band_gap_eV": 3.61, "magnetic_order": "none"}, "notes_on_the_results": {"notes": ["Spin–orbit coupling doesn't change the gap in r²SCAN on this structure, and so is taken not to change HSE06's."], "on_the_method": {"known_error": "In our tests on 35 oxides of early transition metals to which it gave over 4 eV, HSE06's gap was always wider than the measured one, mostly an edge of absorption, by 1.0 eV on average."}}, "run_times": {"this_property": ["HSE06 single point with band energies (10 atoms, 48 k-points, bands at 6 k-points): 13 s on 16 vCPUs (AMD EPYC).", "r²SCAN+SOC single point with band energies (10 atoms, 4×4×4 k-mesh, with a search for the band edges over many further k-points): 12 s on 16 vCPUs (AMD EPYC).", "Together these used 6.7 vCPU-minutes.", "Of these, the runs added for a study of the band edges with spin–orbit coupling (methods run: r²SCAN+SOC) used 3.2 vCPU-minutes.", "A calculation may also rest on runs that weren't added for it."]}}